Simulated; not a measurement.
{"material": "amorphous Mg₀.₉Nb₀.₁O₁.₁₅ on Si₃Ge", "family": "amorphous insulators on silicon, germanium and other cubic channels", "design": {"channel": "Si3Ge", "host": "Mg", "guest": "Nb", "share": 0.1, "nitrogen": 0}, "what": "one periodic stack of amorphous Mg₀.₉Nb₀.₁O₁.₁₅ and Si₃Ge(001), with two interfaces", "formula": "Mg59Nb6Ge24O90Si64", "method": "A stack is periodic, with two abrupt interfaces on Si₃Ge(001), and has no native oxide, interlayer, hydrogen or fixed charge. The insulator has just enough extra anions to take the electrons of the faces' cut bonds. The channel is an unstrained, ordered cell of eight atoms, and not a random alloy. The insulator was melted and quenched between the faces by the learned potential PET-MAD, with every mass set to 25 u, under restraints that keep the channel whole, its back bonds free of anions, the anions apart and the film unpolarised. Then r²SCAN relaxed it for up to about eight steps at one k-point, with the channel's inner planes held, and lined up the two sides by the potentials at their atoms. The insulator's edges are medians over 6 cells of the glass alone, which PET-MAD quenched and r²SCAN relaxed. They are from PBE0 with 1/ε∞ of exact exchange, in one snapshot of PET-MAD's zero-point and 300 K vibrations. The channel's edges are HSE06's at r²SCAN's lattice, with the valence edge raised as spin–orbit coupling raises r²SCAN's. The code is our DFT code, but for the channel's lattice and spin–orbit shift and the glass's ε∞, which are VASP's.", "check_against_measurements": {"summary": "This method failed its check, against internal photoemission from one group on 12 channels and photoemission from seven groups on silicon. Between channels, a change in the insulator's conduction edge over the channel's valence edge was 0.68 eV off (root mean square), where 0.5 was allowed and predicting no change gives 0.70. A change of insulator was 0.69 eV off for electrons, against 0.64, and 0.87 for holes, against 0.92. Without silica, both were about twice as far off as predicting no change. Against internal photoemission, the conduction edges of insulators other than silica lay 0.5 eV too low on silicon, on average, and 0.5 eV too high on germanium. Barriers for holes were 0.7 eV too high on average, and Al₂O₃'s and HfO₂'s on silicon 0.9 to 2.3 eV too high. Nine of the alloy channels weren't compared, SiGe among them. The channel's gap, which the barrier for electrons subtracts, is unchecked, as are the density, the permittivity and the bonds.", "properties": {}}, "caveats": ["The potential feels no long-range field, and it sets where the ions near the interface end up, and so the interface's dipole. Melting eight pairs again in r²SCAN moved their mean barriers by up to 0.7 eV, and the standard errors leave that out.", "A stack has a gap if r²SCAN gives it over 0.3 eV at its one k-point. The others are averaged in, and the mean is unsound if they are the majority.", "By our own rule, a cell is partly crystallised if its cations' strongest Bragg peak is over half a perfect crystal's. Glassy ones have 0.15 to 0.4 of it, and some lie between.", "The hybrid's gaps of these glasses can miss those of real films by about 2 eV either way. Silica's is 9.9 eV against a measured 8.9 (Afanas'ev and Stesmans, 2000)."], "against_photoemission": "This very pair wasn't compared. In the check's MgO on Si, the insulator's conduction edge over the channel's valence edge is 0.80 eV below one group's measured value, and the barrier for holes is 0.31 eV above what follows from that group's gap of the insulator. This design may miss by another amount.", "this_stack": {"electron_barrier_ev": 1.665, "hole_barrier_ev": 3.175, "r2scan_gap_at_one_k_point_ev": 1.192}, "mean_of_all_stacks": {"electron_barrier_ev": 1.575, "hole_barrier_ev": 3.265, "percent_with_a_gap": 100.0}, "partly_crystallised": false, "strongest_bragg_peak_of_the_cations": 0.183, "mean_atom_of_the_channel_faces": {"bonds_to_insulator_anions": 2.0, "bonds_to_insulator_cations": 0.125, "bonds_along_the_face": 0.0, "share_with_under_four_bonds": 0.0}, "largest_force_left_ev_angstrom": 0.07, "quench_ps": 14.1, "structure_from_learned_potential": {"lattice_angstrom": [[10.99, 0.0, 0.0], [0.0, 10.99, 0.0], [0.0, 0.0, 31.457]], "sites_fractional": [["Si", 0.0156, 0.0131, 0.4372], ["Si", 0.2366, 0.2105, 0.4374], ["Si", 0.0148, 0.5154, 0.4343], ["Si", 0.2303, 0.7123, 0.4423], ["Si", 0.5177, 0.031, 0.4431], ["Si", 0.7364, 0.2247, 0.4339], ["Si", 0.5281, 0.5274, 0.4418], ["Si", 0.7406, 0.727, 0.4341], ["Ge", 0.1279, 0.3647, 0.3966], ["Si", 0.3799, 0.119, 0.3932], ["Ge", 0.1272, 0.8639, 0.398], ["Si", 0.38, 0.6239, 0.397], ["Ge", 0.619, 0.372, 0.3966], ["Si", 0.8788, 0.1206, 0.392], ["Ge", 0.6176, 0.8755, 0.3991], ["Si", 0.8803, 0.6255, 0.3897], ["Si", 0.9996, 0.2497, 0.3495], ["Ge", 0.2503, 0.9939, 0.3506], ["Si", 0.0025, 0.7523, 0.3489], ["Ge", 0.2535, 0.4976, 0.3514], ["Si", 0.4971, 0.25, 0.35], ["Ge", 0.7477, 0.9951, 0.3503], ["Si", 0.4973, 0.7511, 0.3514], ["Ge", 0.7484, 0.4962, 0.3496], ["Si", 0.1236, 0.1264, 0.3057], ["Si", 0.3764, 0.3736, 0.3057], ["Si", 0.1236, 0.6264, 0.3057], ["Si", 0.3764, 0.8736, 0.3057], ["Si", 0.6236, 0.1264, 0.3057], ["Si", 0.8764, 0.3736, 0.3057], ["Si", 0.6236, 0.6264, 0.3057], ["Si", 0.8764, 0.8736, 0.3057], ["Si", 0.9986, 0.0014, 0.263], ["Si", 0.2514, 0.2486, 0.263], ["Si", 0.9986, 0.5014, 0.263], ["Si", 0.2514, 0.7486, 0.263], ["Si", 0.4986, 0.0014, 0.263], ["Si", 0.7514, 0.2486, 0.263], ["Si", 0.4986, 0.5014, 0.263], ["Si", 0.7514, 0.7486, 0.263], ["Ge", 0.1236, 0.3736, 0.2193], ["Si", 0.3764, 0.1264, 0.2193], ["Ge", 0.1236, 0.8736, 0.2193], ["Si", 0.3764, 0.6264, 0.2193], ["Ge", 0.6236, 0.3736, 0.2193], ["Si", 0.8764, 0.1264, 0.2193], ["Ge", 0.6236, 0.8736, 0.2193], ["Si", 0.8764, 0.6264, 0.2193], ["Si", 0.9986, 0.2486, 0.1747], ["Ge", 0.2514, 0.0014, 0.1747], ["Si", 0.9986, 0.7486, 0.1747], ["Ge", 0.2514, 0.5014, 0.1747], ["Si", 0.4986, 0.2486, 0.1747], ["Ge", 0.7514, 0.0014, 0.1747], ["Si", 0.4986, 0.7486, 0.1747], ["Ge", 0.7514, 0.5014, 0.1747], ["Si", 0.1236, 0.1264, 0.131], ["Si", 0.3764, 0.3736, 0.131], ["Si", 0.1236, 0.6264, 0.131], ["Si", 0.3764, 0.8736, 0.131], ["Si", 0.6236, 0.1264, 0.131], ["Si", 0.8764, 0.3736, 0.131], ["Si", 0.6236, 0.6264, 0.131], ["Si", 0.8764, 0.8736, 0.131], ["Si", 0.0001, 0.0018, 0.0883], ["Si", 0.2535, 0.2476, 0.0897], ["Si", 0.9999, 0.5024, 0.087], ["Si", 0.2533, 0.7475, 0.0872], ["Si", 0.4985, 0.0048, 0.0864], ["Si", 0.7509, 0.251, 0.0875], ["Si", 0.5, 0.5015, 0.0882], ["Si", 0.7477, 0.7534, 0.0882], ["Ge", 0.131, 0.371, 0.046], ["Si", 0.3827, 0.1402, 0.0431], ["Ge", 0.1231, 0.8702, 0.0444], ["Si", 0.3885, 0.633, 0.0436], ["Ge", 0.6241, 0.3759, 0.0431], ["Si", 0.8819, 0.1337, 0.045], ["Ge", 0.6215, 0.8775, 0.0421], ["Si", 0.8801, 0.6381, 0.0453], ["Si", 0.0256, 0.2336, 0.0012], ["Ge", 0.2435, 0.0151, 0.0031], ["Si", 0.9771, 0.7776, 0.9984], ["Ge", 0.2772, 0.4853, 0.003], ["Si", 0.4883, 0.278, 0.995], ["Ge", 0.769, 0.9965, 0.0005], ["Si", 0.5206, 0.7383, 0.9953], ["Ge", 0.7357, 0.529, 0.0023], ["O", 0.5083, 0.0873, 0.7947], ["Mg", 0.2669, 0.2975, 0.7435], ["Mg", 0.1884, 0.2205, 0.8351], ["O", 0.9296, 0.365, 0.6258], ["O", 0.0057, 0.9646, 0.7228], ["O", 0.2267, 0.025, 0.5439], ["Mg", 0.8428, 0.9466, 0.9039], ["Mg", 0.7245, 0.6339, 0.9142], ["O", 0.1032, 0.3933, 0.7216], ["O", 0.9919, 0.8447, 0.8255], ["Nb", 0.8647, 0.6554, 0.5946], ["O", 0.809, 0.4712, 0.7148], ["O", 0.7776, 0.4918, 0.9497], ["Mg", 0.4591, 0.7334, 0.6893], ["Mg", 0.9063, 0.4037, 0.9241], ["Mg", 0.6434, 0.1183, 0.9067], ["Mg", 0.0714, 0.7511, 0.7761], ["Mg", 0.1618, 0.7068, 0.6383], ["Mg", 0.673, 0.8333, 0.7444], ["O", 0.0783, 0.8801, 0.6457], ["O", 0.9471, 0.4707, 0.4773], ["O", 0.0292, 0.5129, 0.8955], ["O", 0.7888, 0.7762, 0.6988], ["O", 0.4851, 0.838, 0.7406], ["Mg", 0.4562, 0.9719, 0.63], ["Mg", 0.8456, 0.7338, 0.8336], ["O", 0.2479, 0.5227, 0.5462], ["Mg", 0.8827, 0.1771, 0.8356], ["Mg", 0.5564, 0.9336, 0.5394], ["O", 0.7651, 0.0613, 0.8614], ["O", 0.6276, 0.6419, 0.9793], ["O", 0.667, 0.296, 0.6405], ["O", 0.0263, 0.723, 0.9561], ["O", 0.6327, 0.1261, 0.4519], ["Mg", 0.2186, 0.3577, 0.5201], ["O", 0.299, 0.6858, 0.6755], ["Nb", 0.3306, 0.4395, 0.5974], ["Mg", 0.9722, 0.5229, 0.7419], ["O", 0.98, 0.6531, 0.6362], ["Mg", 0.4117, 0.2131, 0.905], ["O", 0.482, 0.0566, 0.8902], ["Mg", 0.7067, 0.1703, 0.5237], ["Mg", 0.0108, 0.2234, 0.5925], ["O", 0.7262, 0.9966, 0.5388], ["Mg", 0.7648, 0.3505, 0.5897], ["Mg", 0.0783, 0.0931, 0.5184], ["O", 0.775, 0.5095, 0.5517], ["O", 0.1885, 0.7775, 0.5791], ["Mg", 0.5622, 0.6886, 0.6009], ["O", 0.1207, 0.1234, 0.9882], ["O", 0.273, 0.7351, 0.4907], ["O", 0.4399, 0.8335, 0.8478], ["Mg", 0.9739, 0.7963, 0.6902], ["O", 0.2775, 0.0019, 0.6325], ["O", 0.5262, 0.3337, 0.8727], ["Mg", 0.4028, 0.6527, 0.5239], ["Mg", 0.2287, 0.5443, 0.7031], ["O", 0.2036, 0.5226, 0.9566], ["Mg", 0.6452, 0.4679, 0.8505], ["Mg", 0.6486, 0.1479, 0.6793], ["Mg", 0.8187, 0.3393, 0.6714], ["O", 0.9041, 0.3887, 0.7837], ["Mg", 0.1419, 0.6664, 0.5312], ["O", 0.0082, 0.0253, 0.5766], ["O", 0.4033, 0.3926, 0.9746], ["Mg", 0.1813, 0.4113, 0.9063], ["Mg", 0.3709, 0.1256, 0.5312], ["O", 0.9639, 0.669, 0.5429], ["O", 0.121, 0.401, 0.8303], ["Nb", 0.1285, 0.9016, 0.8553], ["O", 0.3696, 0.613, 0.7993], ["O", 0.8173, 0.8191, 0.5921], ["O", 0.2756, 0.9983, 0.9483], ["O", 0.8044, 0.7569, 0.4794], ["O", 0.7932, 0.266, 0.4785], ["O", 0.8555, 0.225, 0.718], ["Mg", 0.8267, 0.042, 0.5901], ["O", 0.6864, 0.0126, 0.7364], ["Mg", 0.8464, 0.5953, 0.5031], ["O", 0.7387, 0.2138, 0.7966], ["O", 0.3316, 0.2975, 0.5645], ["O", 0.7645, 0.7905, 0.8897], ["O", 0.6078, 0.4304, 0.7907], ["O", 0.3288, 0.2953, 0.8027], ["Mg", 0.8476, 0.0421, 0.7109], ["O", 0.0317, 0.9886, 0.8956], ["O", 0.1181, 0.613, 0.453], ["O", 0.6143, 0.3005, 0.552], ["Mg", 0.613, 0.7862, 0.8551], ["O", 0.8474, 0.2121, 0.563], ["O", 0.222, 0.1308, 0.7221], ["O", 0.209, 0.7714, 0.8817], ["O", 0.4737, 0.5327, 0.5854], ["O", 0.9693, 0.9784, 0.4847], ["O", 0.1257, 0.1951, 0.6425], ["O", 0.3007, 0.2462, 0.4816], ["Mg", 0.3696, 0.7885, 0.7846], ["O", 0.5597, 0.6046, 0.8822], ["Mg", 0.312, 0.1679, 0.6611], ["O", 0.4883, 0.0679, 0.5782], ["O", 0.8016, 0.5573, 0.8572], ["Mg", 0.8498, 0.8849, 0.5187], ["Mg", 0.5285, 0.2345, 0.6005], ["Mg", 0.9164, 0.3289, 0.5151], ["Mg", 0.4124, 0.0084, 0.8366], ["Mg", 0.2881, 0.4626, 0.8218], ["O", 0.8797, 0.8826, 0.9855], ["Nb", 0.1612, 0.9425, 0.5925], ["Mg", 0.7226, 0.8625, 0.6479], ["O", 0.2049, 0.867, 0.7901], ["Nb", 0.7347, 0.3406, 0.7581], ["O", 0.5372, 0.2129, 0.9531], ["O", 0.8863, 0.3294, 0.8676], ["O", 0.9934, 0.2877, 0.9556], ["Mg", 0.3816, 0.6682, 0.8623], ["O", 0.4567, 0.7919, 0.9543], ["Mg", 0.1165, 0.037, 0.6776], ["O", 0.4784, 0.0902, 0.6772], ["O", 0.1243, 0.1144, 0.4517], ["O", 0.2366, 0.0382, 0.8478], ["Nb", 0.9606, 0.4696, 0.8389], ["Mg", 0.004, 0.2647, 0.7523], ["Mg", 0.7254, 0.6088, 0.688], ["O", 0.5482, 0.8216, 0.6429], ["O", 0.6118, 0.2915, 0.7211], ["Mg", 0.5931, 0.4661, 0.5382], ["O", 0.0437, 0.1541, 0.8002], ["Mg", 0.4621, 0.4698, 0.9103], ["O", 0.774, 0.0339, 0.6508], ["O", 0.522, 0.7619, 0.5476], ["O", 0.2047, 0.4825, 0.6363], ["O", 0.5575, 0.5813, 0.7042], ["Mg", 0.4796, 0.5305, 0.7582], ["O", 0.9747, 0.6136, 0.8017], ["O", 0.0724, 0.2688, 0.5337], ["Mg", 0.1453, 0.1079, 0.9243], ["O", 0.2339, 0.2443, 0.8982], ["Mg", 0.6852, 0.0308, 0.8029], ["O", 0.7176, 0.6144, 0.6254], ["Mg", 0.1295, 0.0245, 0.7651], ["Mg", 0.404, 0.9168, 0.9175], ["Mg", 0.1335, 0.6456, 0.9197], ["O", 0.4838, 0.5138, 0.4909], ["Mg", 0.4997, 0.0211, 0.7355], ["O", 0.4644, 0.0081, 0.49], ["Mg", 0.0828, 0.3627, 0.6583], ["O", 0.0668, 0.6654, 0.7216], ["Mg", 0.5042, 0.2632, 0.8118], ["O", 0.3114, 0.5142, 0.8812], ["O", 0.7071, 0.8223, 0.8041], ["Mg", 0.5096, 0.404, 0.684], ["O", 0.653, 0.6105, 0.4479], ["O", 0.4059, 0.326, 0.6399], ["O", 0.7458, 0.0404, 0.9481], ["O", 0.3643, 0.4333, 0.7238]]}, "structure_after_r2scan": {"lattice_angstrom": [[10.99, 0.0, 0.0], [0.0, 10.99, 0.0], [0.0, 0.0, 31.457]], "sites_fractional": [["Si", 0.0134, 0.0145, 0.436], ["Si", 0.2336, 0.2116, 0.4364], ["Si", 0.0106, 0.5144, 0.4337], ["Si", 0.2263, 0.7124, 0.4413], ["Si", 0.5147, 0.0306, 0.4414], ["Si", 0.7341, 0.2237, 0.4328], ["Si", 0.5238, 0.5283, 0.4407], ["Si", 0.7377, 0.7262, 0.4329], ["Ge", 0.1244, 0.3649, 0.3964], ["Si", 0.3771, 0.1203, 0.3926], ["Ge", 0.1241, 0.8643, 0.3978], ["Si", 0.3772, 0.6253, 0.3965], ["Ge", 0.6167, 0.3721, 0.3966], ["Si", 0.8769, 0.1211, 0.3912], ["Ge", 0.6158, 0.8751, 0.3986], ["Si", 0.8778, 0.6249, 0.3892], ["Si", 0.9986, 0.2487, 0.3489], ["Ge", 0.2488, 0.9937, 0.3501], ["Si", 0.0012, 0.751, 0.3484], ["Ge", 0.2517, 0.4975, 0.3511], ["Si", 0.4965, 0.2496, 0.3494], ["Ge", 0.7466, 0.9947, 0.3497], ["Si", 0.4965, 0.7505, 0.3507], ["Ge", 0.7467, 0.4956, 0.3492], ["Si", 0.1236, 0.1264, 0.3057], ["Si", 0.3764, 0.3736, 0.3057], ["Si", 0.1236, 0.6264, 0.3057], ["Si", 0.3764, 0.8736, 0.3057], ["Si", 0.6236, 0.1264, 0.3057], ["Si", 0.8764, 0.3736, 0.3057], ["Si", 0.6236, 0.6264, 0.3057], ["Si", 0.8764, 0.8736, 0.3057], ["Si", 0.9986, 0.0014, 0.263], ["Si", 0.2514, 0.2486, 0.263], ["Si", 0.9986, 0.5014, 0.263], ["Si", 0.2514, 0.7486, 0.263], ["Si", 0.4986, 0.0014, 0.263], ["Si", 0.7514, 0.2486, 0.263], ["Si", 0.4986, 0.5014, 0.263], ["Si", 0.7514, 0.7486, 0.263], ["Ge", 0.1236, 0.3736, 0.2193], ["Si", 0.3764, 0.1264, 0.2193], ["Ge", 0.1236, 0.8736, 0.2193], ["Si", 0.3764, 0.6264, 0.2193], ["Ge", 0.6236, 0.3736, 0.2193], ["Si", 0.8764, 0.1264, 0.2193], ["Ge", 0.6236, 0.8736, 0.2193], ["Si", 0.8764, 0.6264, 0.2193], ["Si", 0.9986, 0.2486, 0.1747], ["Ge", 0.2514, 0.0014, 0.1747], ["Si", 0.9986, 0.7486, 0.1747], ["Ge", 0.2514, 0.5014, 0.1747], ["Si", 0.4986, 0.2486, 0.1747], ["Ge", 0.7514, 0.0014, 0.1747], ["Si", 0.4986, 0.7486, 0.1747], ["Ge", 0.7514, 0.5014, 0.1747], ["Si", 0.1236, 0.1264, 0.131], ["Si", 0.3764, 0.3736, 0.131], ["Si", 0.1236, 0.6264, 0.131], ["Si", 0.3764, 0.8736, 0.131], ["Si", 0.6236, 0.1264, 0.131], ["Si", 0.8764, 0.3736, 0.131], ["Si", 0.6236, 0.6264, 0.131], ["Si", 0.8764, 0.8736, 0.131], ["Si", 0.9998, 0.0019, 0.0882], ["Si", 0.2514, 0.2486, 0.0897], ["Si", 0.9981, 0.5036, 0.0872], ["Si", 0.2518, 0.7483, 0.0874], ["Si", 0.4981, 0.0049, 0.0866], ["Si", 0.7492, 0.2518, 0.0876], ["Si", 0.4987, 0.5013, 0.0881], ["Si", 0.7475, 0.7531, 0.0878], ["Ge", 0.1267, 0.3717, 0.0461], ["Si", 0.3804, 0.1399, 0.0432], ["Ge", 0.1218, 0.8699, 0.044], ["Si", 0.3833, 0.631, 0.0434], ["Ge", 0.6215, 0.3752, 0.0426], ["Si", 0.8783, 0.133, 0.0452], ["Ge", 0.6195, 0.8773, 0.0419], ["Si", 0.8787, 0.6371, 0.044], ["Si", 0.0206, 0.2347, 0.0019], ["Ge", 0.2384, 0.0184, 0.0039], ["Si", 0.9775, 0.7768, 0.9977], ["Ge", 0.2719, 0.4831, 0.0031], ["Si", 0.4842, 0.2769, 0.9952], ["Ge", 0.7693, 0.9931, 0.0009], ["Si", 0.5144, 0.7386, 0.9963], ["Ge", 0.7294, 0.5308, 0.0025], ["O", 0.4952, 0.0913, 0.7946], ["Mg", 0.2533, 0.2977, 0.7428], ["Mg", 0.1751, 0.2201, 0.8352], ["O", 0.9202, 0.3646, 0.6258], ["O", 0.9942, 0.9676, 0.7221], ["O", 0.2216, 0.0242, 0.5437], ["Mg", 0.8342, 0.9432, 0.9037], ["Mg", 0.707, 0.6329, 0.9148], ["O", 0.0902, 0.3929, 0.7219], ["O", 0.9806, 0.841, 0.8277], ["Nb", 0.8549, 0.6581, 0.5948], ["O", 0.7952, 0.4724, 0.7155], ["O", 0.7661, 0.4907, 0.9496], ["Mg", 0.4472, 0.736, 0.6893], ["Mg", 0.8933, 0.399, 0.9252], ["Mg", 0.633, 0.1103, 0.9083], ["Mg", 0.0582, 0.7484, 0.7777], ["Mg", 0.1519, 0.7079, 0.638], ["Mg", 0.6602, 0.8351, 0.7446], ["O", 0.0702, 0.8814, 0.6454], ["O", 0.9445, 0.4718, 0.4775], ["O", 0.0124, 0.5137, 0.8964], ["O", 0.7776, 0.7779, 0.6991], ["O", 0.4721, 0.8418, 0.7401], ["Mg", 0.4489, 0.9744, 0.6293], ["Mg", 0.8324, 0.7326, 0.8343], ["O", 0.2394, 0.5229, 0.5456], ["Mg", 0.8709, 0.1731, 0.837], ["Mg", 0.5523, 0.9327, 0.5384], ["O", 0.7512, 0.0576, 0.8616], ["O", 0.6218, 0.6439, 0.9795], ["O", 0.6572, 0.299, 0.64], ["O", 0.0325, 0.7266, 0.9555], ["O", 0.6299, 0.1251, 0.4497], ["Mg", 0.2125, 0.3578, 0.5193], ["O", 0.2876, 0.6855, 0.6756], ["Nb", 0.3215, 0.44, 0.5972], ["Mg", 0.9587, 0.523, 0.7427], ["O", 0.9709, 0.6547, 0.6361], ["Mg", 0.4002, 0.2093, 0.9064], ["O", 0.471, 0.0521, 0.8905], ["Mg", 0.7009, 0.1703, 0.523], ["Mg", 0.0034, 0.2231, 0.5921], ["O", 0.7217, 0.9959, 0.537], ["Mg", 0.758, 0.35, 0.5893], ["Mg", 0.0737, 0.092, 0.5181], ["O", 0.768, 0.5134, 0.5519], ["O", 0.1846, 0.7776, 0.5792], ["Mg", 0.5534, 0.6902, 0.6007], ["O", 0.1136, 0.123, 0.9894], ["O", 0.2658, 0.7351, 0.4902], ["O", 0.4298, 0.8329, 0.8447], ["Mg", 0.9638, 0.7981, 0.6904], ["O", 0.2707, 0.0026, 0.632], ["O", 0.5033, 0.3365, 0.8727], ["Mg", 0.3948, 0.652, 0.5238], ["Mg", 0.218, 0.544, 0.7029], ["O", 0.1973, 0.5154, 0.9563], ["Mg", 0.6254, 0.4675, 0.8512], ["Mg", 0.6396, 0.1503, 0.6789], ["Mg", 0.8079, 0.3428, 0.6714], ["O", 0.8908, 0.3895, 0.7841], ["Mg", 0.1347, 0.6685, 0.5317], ["O", 0.0017, 0.0241, 0.5757], ["O", 0.3976, 0.3901, 0.9746], ["Mg", 0.1619, 0.4068, 0.9059], ["Mg", 0.3658, 0.1244, 0.5302], ["O", 0.9559, 0.6768, 0.5429], ["O", 0.1039, 0.3972, 0.8323], ["Nb", 0.1186, 0.904, 0.8552], ["O", 0.3524, 0.6131, 0.7978], ["O", 0.8064, 0.8214, 0.593], ["O", 0.267, 0.0028, 0.9486], ["O", 0.8002, 0.7567, 0.4784], ["O", 0.7904, 0.2635, 0.4776], ["O", 0.8436, 0.2264, 0.7175], ["Mg", 0.8193, 0.0393, 0.5895], ["O", 0.6746, 0.0137, 0.7362], ["Mg", 0.8433, 0.5967, 0.5034], ["O", 0.7322, 0.2107, 0.7959], ["O", 0.3248, 0.299, 0.5638], ["O", 0.7514, 0.7883, 0.8901], ["O", 0.5926, 0.4271, 0.7911], ["O", 0.311, 0.2996, 0.8019], ["Mg", 0.8359, 0.0432, 0.7109], ["O", 0.0211, 0.9942, 0.8947], ["O", 0.115, 0.6122, 0.4506], ["O", 0.6082, 0.3016, 0.5511], ["Mg", 0.6012, 0.7896, 0.855], ["O", 0.8408, 0.212, 0.5624], ["O", 0.2141, 0.1297, 0.7217], ["O", 0.2043, 0.7781, 0.8823], ["O", 0.4645, 0.534, 0.5853], ["O", 0.9657, 0.9793, 0.4834], ["O", 0.1176, 0.1958, 0.6421], ["O", 0.2964, 0.2462, 0.4811], ["Mg", 0.3566, 0.7907, 0.7839], ["O", 0.5409, 0.6053, 0.8823], ["Mg", 0.3034, 0.1686, 0.6605], ["O", 0.4839, 0.0685, 0.5772], ["O", 0.7835, 0.5542, 0.8568], ["Mg", 0.8472, 0.8846, 0.5175], ["Mg", 0.5211, 0.2365, 0.5996], ["Mg", 0.9123, 0.3267, 0.5142], ["Mg", 0.402, 0.0079, 0.8364], ["Mg", 0.2672, 0.4655, 0.8216], ["O", 0.8787, 0.8802, 0.9844], ["Nb", 0.1545, 0.9424, 0.5923], ["Mg", 0.712, 0.8639, 0.6484], ["O", 0.1898, 0.8669, 0.7901], ["Nb", 0.7221, 0.3399, 0.7586], ["O", 0.5309, 0.2098, 0.9531], ["O", 0.8721, 0.3263, 0.8685], ["O", 0.9908, 0.2867, 0.9553], ["Mg", 0.3684, 0.6708, 0.8606], ["O", 0.4491, 0.7918, 0.9552], ["Mg", 0.1064, 0.0391, 0.6774], ["O", 0.47, 0.0927, 0.6762], ["O", 0.122, 0.1148, 0.4505], ["O", 0.2264, 0.0393, 0.8459], ["Nb", 0.9434, 0.4684, 0.8403], ["Mg", 0.989, 0.2653, 0.7531], ["Mg", 0.7133, 0.6109, 0.6885], ["O", 0.5378, 0.8227, 0.6426], ["O", 0.6008, 0.2911, 0.7211], ["Mg", 0.5864, 0.4681, 0.5383], ["O", 0.0306, 0.1528, 0.8002], ["Mg", 0.4369, 0.472, 0.91], ["O", 0.7641, 0.0353, 0.6504], ["O", 0.5157, 0.7613, 0.5468], ["O", 0.1943, 0.4813, 0.6359], ["O", 0.545, 0.5833, 0.7044], ["Mg", 0.4647, 0.5286, 0.7577], ["O", 0.9616, 0.612, 0.8029], ["O", 0.0675, 0.267, 0.5331], ["Mg", 0.1321, 0.1099, 0.9256], ["O", 0.2233, 0.2427, 0.8982], ["Mg", 0.6723, 0.0328, 0.8026], ["O", 0.7082, 0.6168, 0.6257], ["Mg", 0.1186, 0.0251, 0.7646], ["Mg", 0.3897, 0.9141, 0.9184], ["Mg", 0.1331, 0.6417, 0.9183], ["O", 0.4794, 0.5152, 0.49], ["Mg", 0.4883, 0.0248, 0.735], ["O", 0.4621, 0.009, 0.4886], ["Mg", 0.0725, 0.3627, 0.6584], ["O", 0.0534, 0.6659, 0.7226], ["Mg", 0.4841, 0.2667, 0.8118], ["O", 0.2871, 0.5231, 0.8807], ["O", 0.6965, 0.8235, 0.8041], ["Mg", 0.5, 0.4038, 0.6836], ["O", 0.6485, 0.611, 0.4462], ["O", 0.3974, 0.3265, 0.6389], ["O", 0.7412, 0.0374, 0.9485], ["O", 0.3527, 0.4309, 0.7224]]}, "definitions": "The barrier for holes is the channel's valence edge less the insulator's, and that for electrons is the insulator's conduction edge less the channel's. By our own rule, the glass's valence edge passes over one filled level for every 20 anions, which in oxides usually puts it 0.2 to 0.7 eV under the highest, and with nitrogen can put it further. Its conduction edge passes over up to as many empty levels that are spread over fewer than ten atoms.", "run_times": ["r²SCAN and HSE06 on the channel's crystal in our DFT code (8 atoms): 120 s on 16 vCPUs (Intel Xeon).", "melt, quench and vibrations of the glass with PET-MAD, 6 runs (125 atoms): 2,268 to 2,381 s each on 4 vCPUs (AMD EPYC).", "r²SCAN relaxation of the glass in our DFT code, 6 runs (125 atoms): 158 to 848 s each on 16 vCPUs (Intel Xeon).", "levels of the glass in our DFT code, once with HSE06 and twice with dielectric-dependent PBE0, 6 runs (125 atoms): 310 to 612 s each on 16 vCPUs (AMD EPYC, Intel Xeon).", "melt and quench of the insulator on the channel with PET-MAD, 10 runs (243 atoms): 955 to 2,153 s each on 16 vCPUs (AMD EPYC, Intel Xeon).", "r²SCAN relaxation of the stack in our DFT code, 10 runs (243 atoms): 120 to 474 s each on 16 vCPUs (AMD EPYC, Intel Xeon)."]}